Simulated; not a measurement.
{"formula": "CsK3Ag2Sb2", "space_group": "Pm", "property": "electric field gradients and quadrupole couplings", "method": {"name": "r²SCAN+rVV10", "program": "dft", "known_error": "In our tests on 74 crystals, 83 quadrupole couplings of various elements lay typically 10% from the measured ones, and within 25% four times in five, though small ones can be far off."}, "notes": ["The gradients are for atoms at rest. Vzz is the tensor's principal value of largest size. A coupling is the size of eQVzz/h, for the isotope's tabulated quadrupole moment Q (Stone, IAEA, INDC(NDS)-0833, 2021). A site's number counts its element's sites in the structure's order.", "Spin–orbit coupling is left out, which can move the gradients at and beside Sb. In our tests it moved some heavy elements' by next to nothing, and Bi's in Bi₂Se₃ by over half.", "The remaining notes are on the crystal's structure and ground state.", "The gap in r²SCAN+rVV10 is typically 20 to 30% too narrow, by our tests."], "values": {"sites": {"Cs": {"Vzz_1e21_V_per_m2": -6.21, "asymmetry": 0.05, "isotope": "133Cs", "quadrupole_coupling_size_MHz": 0.515, "highest_NQR_line_MHz": 0.11}, "K1": {"Vzz_1e21_V_per_m2": 0.79, "asymmetry": 0.49, "isotope": "39K", "quadrupole_coupling_size_MHz": 1.16, "highest_NQR_line_MHz": 0.6}, "K2": {"Vzz_1e21_V_per_m2": -1.16, "asymmetry": 0.21, "isotope": "39K", "quadrupole_coupling_size_MHz": 1.69, "highest_NQR_line_MHz": 0.852}, "K3": {"Vzz_1e21_V_per_m2": 0.74, "asymmetry": 0.76, "isotope": "39K", "quadrupole_coupling_size_MHz": 1.08, "highest_NQR_line_MHz": 0.589}, "Ag": {"Vzz_1e21_V_per_m2": -18.9, "asymmetry": 0.14}, "Sb1": {"Vzz_1e21_V_per_m2": -12.4, "asymmetry": 0.18, "Vzz_axis": "at 77° to its shortest bond (to Ag)", "isotope": "121Sb", "quadrupole_coupling_size_MHz": 163, "highest_NQR_line_MHz": 48.7}, "Sb2": {"Vzz_1e21_V_per_m2": 9.32, "asymmetry": 0.46, "Vzz_axis": "at 35° to its shortest bond (to Ag)", "isotope": "121Sb", "quadrupole_coupling_size_MHz": 122, "highest_NQR_line_MHz": 35.3}}}, "structure": {"cell": {"a": 6.445, "b": 6.278, "c": 7.22, "beta": 104.38}, "sites": [["Cs", "1a", 0, 0, 0], ["K", "1a", 0.3602, 0, 0.6749], ["K", "1b", 0.0959, 0.5, 0.3467], ["K", "1b", 0.7464, 0.5, 0.6769], ["Ag", "2c", 0.5568, 0.2531, 0.1814], ["Sb", "1a", 0.7958, 0, 0.4532], ["Sb", "1b", 0.3142, 0.5, 0.9067]], "relaxed_in": "r²SCAN+rVV10", "starting_structure": "a calculated one from the Open Quantum Materials Database"}, "ground_state": {"method": "r²SCAN+rVV10", "program": "dft", "energy_above_hull_meV_per_atom": 15, "magnetic_order": "none"}, "notes_on_the_results": {"notes": ["By Löwdin's projections, Sb1's p orbital along the axis of Vzz holds 1.54 electrons, and the two across it 1.42 each on average; Sb2's p orbital along the axis of Vzz holds 1.40 electrons, and the two across it 1.49 each on average. These counts move charge from anions to cations, so they compare only between sites with like neighbours, and to about 0.03 electron. In our tests an imbalance of under 0.2 electron followed the gradient poorly."]}, "run_times": {"this_property": ["r²SCAN+rVV10 single point with electric field gradients (8 atoms, 150 k-points): 58 s on 4 vCPUs (Intel Xeon).", "r²SCAN+rVV10 single point (8 atoms, 150 k-points): 75 s on 4 vCPUs (Intel Xeon).", "Together these used 8.9 vCPU-minutes."]}}